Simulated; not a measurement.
{"formula": "Ca3AlSb3", "space_group": "Pnma", "property": "surface energy and band edges", "of": {"face": "(1 0 0)", "termination": "Sb, with Ca at 0.36 Å beneath it as cut"}, "method": {"name": "r²SCAN+rVV10 on a slab, with HSE06 for the band edges that are marked so", "program": "dft", "known_error": "In our tests on ten faces, ionisation energies were on average 0.4 eV off in HSE06 and 0.8 in r²SCAN, and up to 1.1 and 1.7 too low (MgO), and seven faces' affinities 0.3 and 0.4 eV off on average, and up to 0.9 and 1.2; the surface energy is untested."}, "notes": ["The cut isn't flat, but goes round some atoms.", "The slab is bare and stoichiometric. A learned potential (PET-OMat) chose its cut and starting positions, from which r²SCAN+rVV10 relaxed it, with its middle held. A reconstruction may have been missed.", "The remaining notes are on the crystal's structure and ground state.", "Without spin–orbit coupling, a narrow gap in r²SCAN+rVV10 of a compound of Sb, Te, Hg or Tl can be too wide as well as too narrow.", "With spin–orbit coupling a gap in r²SCAN+rVV10 is usually too narrow, so it needn't be nearer the real one than the gap without."], "caution": "The crystal's structure or ground state is in some doubt; see the notes after the results.", "values": {"surface_energy_J_per_m2": 0.59, "ionisation_energy_eV": 3.66, "electron_affinity_eV": 3.09, "ionisation_energy_hse06_eV": 3.74, "electron_affinity_hse06_eV": 2.98, "gap_at_face_eV": 0.57, "tensile_surface_stress_averaged_over_directions_N_per_m": 0.8, "outer_atoms_move_out_from_slab_middle_A": {"Sb": -0.01}}, "structure": {"cell": {"a": 12.851, "b": 4.486, "c": 14.225}, "sites": [["Ca", "4c", 0.0597, 0.25, 0.111], ["Ca", "4c", 0.2723, 0.25, 0.2797], ["Ca", "4c", 0.3492, 0.25, 0.9956], ["Al", "4c", 0.0667, 0.25, 0.7029], ["Sb", "4c", 0.0402, 0.25, 0.3509], ["Sb", "4c", 0.1128, 0.25, 0.8898], ["Sb", "4c", 0.2556, 0.25, 0.6194]], "relaxed_in": "r²SCAN+rVV10", "starting_structure": "a calculated one from the Materials Project", "slab": {"atoms": 56, "thickness_A": 25.7, "surface_cell": {"a": 4.49, "b": 14.23, "gamma": 90.0}}}, "ground_state": {"method": "r²SCAN+rVV10", "program": "dft", "energy_above_hull_meV_per_atom": 0, "magnetic_order": "none"}, "notes_on_the_results": {"notes": ["The cut breaks 12.5 Ca–Sb (3.15 to 3.39 Å) bonds per nm², besides 3.1 Ca–Ca (3.64 Å) contacts, for the two new faces together.", "The values leave out spin–orbit coupling, which takes the crystal's gap from 0.57 to 0.38 eV, and can move both band edges.", "The remaining notes are on the crystal's structure and ground state.", "The ground state's band edges weren't searched for again with spin–orbit coupling, so its gap with that may be too wide."]}, "run_times": {"this_property": ["The learned potential PET-OMat, first guess at the structure, which DFT may not use (28 atoms): 10 s on 4 vCPUs (AMD EPYC).", "The learned potential PET-OMat, screening and relaxations of candidate slabs, 3 runs (at most 128 atoms): from 35 s (1 face) to 7.0 min (13 faces) on 16 vCPUs, summing to 10 min.", "r²SCAN+rVV10 relaxation in a fixed cell, 6 runs (10 k-points, cell with vacuum): from 25 s (28 atoms, 5 steps) to 1.9 min (84 atoms, 4 steps) on 16 vCPUs (AMD EPYC), summing to 5.6 min.", "r²SCAN+rVV10 single point, 11 runs: from 14 s (28 atoms, 8 k-points, cell with vacuum) to 1.7 min (84 atoms, 14 k-points, cell with vacuum) on 16 vCPUs (AMD EPYC), summing to 6.4 min.", "r²SCAN+rVV10 single point (28 atoms, 8 k-points, cell with vacuum): 46 s on 4 vCPUs (AMD EPYC).", "r²SCAN+rVV10 single point with band energies, 4 runs: from 13 s (28 atoms, 24 k-points, bands at 1 k-point) to 3.9 min (84 atoms, 14 k-points, bands at 15 k-points, cell with vacuum) on 16 vCPUs (AMD EPYC), summing to 8.3 min.", "HSE06 single point with band energies (28 atoms, 10 k-points, bands at 1 k-point): 31 s on 32 vCPUs (AMD EPYC).", "HSE06 single point, 3 runs (cell with vacuum): from 83 s (28 atoms, 8 k-points) to 2.7 min (56 atoms, 4 k-points) on 16 vCPUs (AMD EPYC), summing to 6.1 min.", "Together these used 10 vCPU-hours.", "These runs were for 3 cuts of its faces together."]}}